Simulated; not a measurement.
{"formula": "Ti3TaMn4", "space_group": "Pmmm", "property": "magnetic moments under pressure", "method": {"name": "r²SCAN, from cells of slightly less and more volume with the shape and atoms relaxed, at 0 K", "program": "dft", "known_error": "In our tests of r²SCAN on three strongly magnetic metals, the net moment's fall with pressure was within 12% of the measured one in two of them, but three times too small in YFe₂, and in 29 crystals whose d ln m/d ln V was 1 or more, another meta-GGA found no magnetic order in half, and typically differed by a factor of two in the rest."}, "notes": ["r²SCAN can give V, Cr or Mn moments that are too large, or that the real metal lacks, and may then make it far too soft. In one test, on ten metals in which a third or more of the atoms were of those elements and had at least 1 μB, three bulk moduli were 24 to 43% below the measured ones, and the rest within 18%.", "The values leave out spin–orbit coupling.", "The remaining notes are on the crystal's structure and ground state.", "r²SCAN can give a metal moments that are too large, or that the real one lacks, and can choose the wrong order."], "caution": "The crystal's structure or ground state is in some doubt; see the notes after the results.", "structure": {"cell": {"a": 3.024, "b": 4.27, "c": 8.523}, "sites": [["Ti", "1a", 0, 0, 0], ["Ti", "2r", 0, 0.5, 0.255], ["Ta", "1c", 0, 0, 0.5], ["Mn", "1f", 0.5, 0.5, 0], ["Mn", "1h", 0.5, 0.5, 0.5], ["Mn", "2s", 0.5, 0, 0.246]], "relaxed_in": "r²SCAN", "starting_structure": "a calculated one from the Alexandria database"}, "values": {"log_moment_slope_with_log_volume": 4.14, "hydrostatic_bulk_modulus_GPa": 141}, "ground_state": {"method": "r²SCAN", "program": "dft", "energy_above_hull_meV_per_atom": 9, "magnetic_order": "ferrimagnetic", "kind_of_order_is_decided_in_this_method": false}, "notes_on_the_results": {"notes": ["With 2% less and more volume (steps of 0.02 in ln V), and the shape and atoms relaxed, in the same magnetic order, the pressure changes by +2.85 and −2.78 GPa, which is a bulk modulus of 141 GPa. Each 1% of volume changes a by 0.36%, b by 0.33% and c by 0.30%.", "The integral of the spin density's size, which is 1.08 μB per atom, changes by −7.94% when squeezed and by +8.63% when stretched, so d ln m/d ln V is 4.14. The net moment changes by −0.137 and +0.079 μB per formula unit.", "The remaining notes are on the crystal's structure and ground state.", "The magnetic order is undecided, since the lowest states are too close to rank with confidence."]}, "run_times": {"this_property": ["r²SCAN relaxation in a fixed cell, 8 runs (8 atoms, 800 k-points, spin-polarised): from 12 s (1 step) to 42 s (4 steps) on 16 vCPUs, summing to 3.7 min."]}}